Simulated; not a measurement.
{"formula": "FeCO3", "space_group": "R-3c", "property": "the electronic and static permittivities, Born charges and optical vibrations at Γ", "method": {"name": "the dielectric response, starting from the crystal as relaxed in r²SCAN", "program": "our DFT code", "run_in": "r²SCAN, with HSE06's ε∞", "as_run": ["Our DFT code calculated the vibrations at Γ and the Born charges in r²SCAN, from the forces and the Berry phases with atoms moved, for the relaxed crystal, in its magnetic order and averaged over that order's domains. Perturbation theory here doesn't take that functional with spin, so the electronic permittivity is HSE06's, on the same structure. In our tests HSE06's electronic permittivity was 5% below the measured one in MnO, and 7 to 25% below PBEsol+U's in four oxides."], "by_quantity": ["birefringence: HSE06, on the structure from r²SCAN, of the electrons alone, at long wavelengths; in size", "electronic permittivity: HSE06, on the structure from r²SCAN", "refractive index: HSE06, on the structure from r²SCAN, of the electrons alone, at long wavelengths"], "in_general": "Perturbation theory gives the electronic permittivity and, except in most magnets, the Born charges. Where it can't take the ground state's functional, another stands in. Harmonic vibrations give the ions' part. Against measurements, r²SCAN's electronic permittivity was typically 5% off (HSE06's 2%), at worst 31% high or 66% low, and the top frequency 3%. Across 120 crystals, r²SCAN's static permittivity was typically 4% off below 20, and 21% above. Our DFT code gives the electrons' response and force constants. A repeat uses VASP. Our own scripts take slopes where runs give only forces or Berry phases, impose symmetry and sum rules, find the modes, and apply Gonze and Lee's formulas."}, "notes": ["Our DFT code calculated the vibrations at Γ and the Born charges in r²SCAN, from the forces and the Berry phases with atoms moved, for the relaxed crystal, in its magnetic order and averaged over that order's domains. Perturbation theory here doesn't take that functional with spin, so the electronic permittivity is HSE06's, on the same structure. In our tests HSE06's electronic permittivity was 5% below the measured one in MnO, and 7 to 25% below PBEsol+U's in four oxides."], "values": {"electronic_permittivity": "3.22 (in HSE06, on the structure from r²SCAN)", "static_permittivity": 7.9, "refractive_index": "1.795 (in HSE06, on the structure from r²SCAN)", "birefringence": "0.225 (in HSE06, on the structure from r²SCAN)", "lowest_optical_vibration_at_Γ_in_cm⁻¹": "184 (in r²SCAN)", "highest_vibration_at_Γ_without_the_longitudinal_shift_in_cm⁻¹": "1393 (in r²SCAN)", "highest_vibration_at_Γ_with_the_longitudinal_shift_in_cm⁻¹": 1571}, "structure": {"cell": {"a": 4.679, "c": 15.269}, "sites": [["Fe", "6b", 0, 0, 0], ["C", "6a", 0, 0, 0.25], ["O", "18e", 0.2749, 0, 0.25]], "relaxed_in": "r²SCAN", "starting_structure": "a measured one from the Crystallography Open Database"}, "notes_on_the_results": {"notes": ["Electronic permittivity ε∞, with the ions held: 3.49 in the plane of a and b and 2.70 along c, with a mean of 3.22. Well below the gap and above the vibrations, the mean gives a refractive index of 1.795, and the birefringence is 0.225, with the lower index for a field along c.", "Born charges in e, as means over directions: Fe +2.47, C +2.48 (principal values +0.35, +3.54 and +3.54), O −1.65 (principal values −2.74, −1.46 and −0.75).", "Static permittivity, with the ions free and the cell held: 8.60 in the plane of a and b and 6.48 along c, with a mean of 7.89. Of the 4.67 that the ions add to the mean, 1.43 comes from the vibration at 306 cm⁻¹ (kinetic energy 64% O and 30% Fe), 0.99 from that at 214 cm⁻¹ (61% Fe and 38% O) and 0.95 from that at 189 cm⁻¹ (58% O and 37% Fe). The lowest vibration that adds 0.1 or more is at 184 cm⁻¹ (60% Fe and 39% O), and adds 0.35. The polar vibrations' mean frequency, weighted by what each adds and taken over inverse squares, is 247 cm⁻¹.", "Optical vibrations at Γ, without the longitudinal shift, run from 184 to 1393 cm⁻¹, and number 27. The lowest one's kinetic energy is 60% Fe and 39% O, and the highest one's 74% C and 26% O. With the field that a long polar wave brings, the highest frequency in any direction is 1571 cm⁻¹.", "For comparison, the crystal was relaxed again and calculated wholly in PBEsol, with a U of 3.5 eV on Fe. Its volume there is 0.6% larger. That gives a mean electronic permittivity of 3.62 and a static one of 8.37, with the lowest vibration at 178 cm⁻¹."]}, "run_times": {"this_calculation": ["Our DFT code, r²SCAN finite-difference Γ-point phonons with their ground state (10 atoms, 245 k-points, spin-polarised): 19 min on 16 vCPUs (Intel Xeon).", "Our DFT code, r²SCAN single point with Berry-phase polarisation, 16 runs (10 atoms, 448 k-points, spin-polarised): 3.0 to 9.8 min each on 16 vCPUs, summing to 91 min.", "Our DFT code, HSE06 single point (10 atoms, 100 k-points, spin-polarised): 8.4 min on 16 vCPUs (Intel Xeon).", "Our DFT code, HSE06 DFPT permittivity and Born charges with their ground state (10 atoms, 100 k-points, spin-polarised): 10 min on 16 vCPUs (AMD EPYC).", "Our DFT code, PBEsol+U single point, 4 runs (20 atoms, spin-polarised): from 10 s (36 k-points, light settings) to 33 s (48 k-points) on 4 vCPUs (AMD EPYC), summing to 79 s.", "Our DFT code, PBEsol+U single point, 2 runs (spin-polarised): 9 s (10 atoms, 400 k-points) and 50 s (20 atoms, 200 k-points) on 16 vCPUs (AMD EPYC).", "Our DFT code, PBEsol+U search for the lowest filling of the orbitals, 2 runs (20 atoms, 12 k-points, spin-polarised, light settings): 9 to 27 s each on 4 vCPUs (AMD EPYC).", "Our DFT code, PBEsol+U relaxation (20 atoms, 48 k-points, spin-polarised, 8 steps): 51 s on 16 vCPUs (AMD EPYC).", "Our DFT code, PBEsol+U single point with band energies, 3 runs (10 atoms, 400 k-points, spin-polarised): from 8 s (bands at 17 k-points) to 22 s (bands at 327 k-points) on 16 vCPUs, summing to 39 s.", "Our DFT code, PBEsol+U DFPT Γ-point phonons, permittivity and Born charges with their ground state (10 atoms, 144 k-points, spin-polarised): 2.4 min on 16 vCPUs (AMD EPYC).", "Together these used 36 vCPU-hours."]}}